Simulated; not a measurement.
{"formula": "Ca3Ir4Sn4", "space_group": "I-43m", "property": "Mössbauer parameters", "of": {"nucleus": "193Ir"}, "method": {"name": "r²SCAN", "program": "dft", "known_error": "These runs use's own PAW data, which differ from the ground state's."}, "notes": ["Spin–orbit coupling is left out, which can move the gradients at and beside Ir and Sn. In our tests it moved some heavy elements' by next to nothing, and Bi's in Bi₂Se₃ by over half."], "values": {"sites": {"Ir": {"isomer_shift_mm_per_s": -0.6, "quadrupole_splitting_mm_per_s": -1.11, "Vzz_1e21_V_per_m2": -7.22, "asymmetry": 0, "Vzz_axis": "along ⟨111⟩ (towards a neighbouring Sn)"}}}, "structure": {"cell": {"a": 8.005}, "sites": [["Ca", "6b", 0, 0.5, 0.5], ["Ir", "8c", 0.126, 0.126, 0.126], ["Sn", "8c", 0.3075, 0.3075, 0.3075]], "relaxed_in": "r²SCAN", "starting_structure": "a calculated one from the Alexandria database"}, "ground_state": {"method": "r²SCAN", "program": "dft", "energy_above_hull_meV_per_atom": 47, "magnetic_order": "none"}, "notes_on_the_results": {"notes": ["The parameters are for atoms at rest. Velocities are for the γ ray of 73 keV. The splitting has the sign of eQVzz, for the ground level's tabulated quadrupole moment Q of +751 mb (Stone, IAEA, INDC(NDS)-0833, 2021).", "By Löwdin's projections in the DFT code, Ir's d orbitals hold 8.20 electrons, and dxy + dx²−y² − (dxz + dyz)/2 − dz² is +0.08, with z along the axis of Vzz. These counts move charge from anions to cations, so they compare only between sites with like neighbours, and to about 0.03 electron. A positive imbalance makes Vzz more positive, but uneven p orbitals, which aren't counted, often outweigh it.", "The isomer shift is against Ir metal, from the density at the nucleus by a straight line that is fitted to the measured shifts of 7 sites. So few sites make the known error itself unsure, and five of them are complex ions, which we calculated in salts of our own choice."]}, "run_times": {"this_property": ["r²SCAN single point with electric field gradients (11 atoms, 9×9×9 k-mesh): 48 s on 4 vCPUs (Intel Xeon).", "r²SCAN single point with electric field gradients on a coarser k-mesh as a check (11 atoms, 7×7×7 k-mesh): 12 s on 4 vCPUs (Intel Xeon).", "r²SCAN single point (11 atoms, 7×7×7 k-mesh): 18 s on 4 vCPUs (AMD EPYC).", "Together these used 5.2 vCPU-minutes."]}}